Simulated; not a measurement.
{"formula": "Sc4C2Bi", "space_group": "R-3m", "property": "Bader charges", "method": {"name": "r²SCAN, with Bader's analysis of the density", "program": "our DFT code", "known_error": "In our tests on over 100 crystals, our DFT code's and VASP's mean charges of an element differed by 0.01 e in the median, and by about 0.3 e at most, in perchlorates, where our DFT code's match a calculation with all the electrons."}, "notes": ["Sites are numbered by element in the order of the structure's list, and are given only where an element's atoms differ by 0.05 e or more.", "A Bader charge is not an oxidation state: in a salt it's usually smaller, and in an alloy it also counts how the atoms share the space.", "Our own script averages the atoms' charges, and gives any maximum of the density on a bond between two like atoms of a non-metal or metalloid to those atoms.", "Electrons between the atoms, as in an electride, count as an atom's unless the density has a maximum there.", "The values leave out spin–orbit coupling."], "caution": "The crystal's structure or ground state is in some doubt; see the notes after the results.", "structure": {"cell": {"a": 3.4, "c": 38.888}, "sites": [["Sc", "6c", 0, 0, 0.1269], ["Sc", "6c", 0, 0, 0.2682], ["C", "6c", 0, 0, 0.428], ["Bi", "3a", 0, 0, 0]], "relaxed_in": "r²SCAN", "starting_structure": "a calculated one from the Alexandria database"}, "values": {"mean_charges_e": {"Sc": 1.39, "C": -2.32, "Bi": -0.9}, "charges_of_unlike_sites_e": {"Sc1": 1.15, "Sc2": 1.63}, "mean_basin_volumes_Å3": {"Sc": 14.4, "C": 19.3, "Bi": 33.6}}, "ground_state": {"method": "r²SCAN", "program": "our DFT code", "energy_above_hull_meV_per_atom": 61, "magnetic_order": "antiferromagnetic"}, "notes_on_the_results": {"notes": ["The remaining notes are on the crystal's structure and ground state.", "Only some starts reach its moments, and DFT often gives such a metal moments that the real one lacks, so this one's may not be real."]}, "run_times": {"this_property": ["Our DFT code, r²SCAN single point with Bader charges (7 atoms, 675 k-points, spin-polarised): 77 s on 4 vCPUs (Intel Xeon)."]}}